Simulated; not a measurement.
{"formula": "Sc3GaTe6", "space_group": "Cmc2_1", "property": "point defect", "of": {"defect": "Te vacancy", "site": ["Te", "8b", 0.1648, 0.039, 0.3017]}, "method": {"name": "DD-RSH-CAM supercell at one k-point, with the atoms held where r²SCAN+rVV10 left them after a search in PBEsol, and corrected for its size", "program": "VASP 6.6.1, with our DFT code for the band gap and the permittivities, and pydefect 0.10.1 for the correction", "known_error": "Seven anion vacancies' levels were 0.2 eV from measured ones on average."}, "notes": ["Charges from +2 to 0 were calculated, in a supercell of 60 atoms whose images lie 11.5 Å apart. There, at one mean-value k-point, away from Γ, VASP relaxed eight defect structures with PBEsol, and then, with r²SCAN+rVV10, the best at each charge that the defect held. A relaxation stops, often at its first step in the second functional, once it is predicted to gain under 4 meV more in the first or 8 meV in the second, and that gain is counted. One that runs out of steps may have up to 50 meV left. The size correction (after Kumagai and Oba) uses a static permittivity of 18 to 20 by axis. Of three sites it is on the one that is lowest at a charge of +2, by 0.71 and 0.95 eV in PBEsol. Its other charges were started only there, and on another site its levels may differ. Of the four sites that Te has, only three were calculated.", "A shallow level's depth isn't the hybrid's own, since the model takes its mass and permittivity from the study in r²SCAN.", "The remaining notes are on the crystal's structure and ground state.", "Without spin–orbit coupling, a narrow gap in r²SCAN+rVV10 of a compound of Sb, Te, Hg or Tl can be too wide as well as too narrow."], "caution": "Some of these results are doubtful; see the notes after them.", "values": {"host_band_gap_eV": 1.05, "stable_charges": [2, 1, 0], "further_charges_may_be_stable": true, "transition_levels": [{"charges": "+2/+1", "above_valence_band_eV": 0.94, "below_conduction_band_eV": 0.11, "kind": "shallow donor"}, {"charges": "+1/0", "above_valence_band_eV": 1.02, "below_conduction_band_eV": 0.03, "kind": "shallow donor"}]}, "structure": {"cell": {"a": 11.577, "b": 14.314, "c": 6.951}, "sites": [["Sc", "4a", 0, 0.0924, 0], ["Sc", "8b", 0.1815, 0.4036, 0.11], ["Ga", "4a", 0, 0.2938, 0.6392], ["Te", "4a", 0, 0.2793, 0.267], ["Te", "4a", 0, 0.462, 0.7975], ["Te", "8b", 0.1648, 0.039, 0.3017], ["Te", "8b", 0.1721, 0.225, 0.8374]], "relaxed_in": "r²SCAN+rVV10", "starting_structure": "a calculated one from the Alexandria database"}, "ground_state": {"method": "r²SCAN+rVV10", "program": "our DFT code", "energy_above_hull_meV_per_atom": 108, "magnetic_order": "none"}, "notes_on_the_results": {"notes": ["VASP then ran DD-RSH-CAM on two of the defect's structures and on the perfect cell, with the atoms held. Those are the states that were stable in r²SCAN or might become so, and the hybrid hasn't tested any other charge. The valence-band top is the perfect cell's highest level, moved by r²SCAN's step from its k-point to the true top, and the gap of 1.1 eV is DD-RSH-CAM's by our DFT code. These values leave out spin–orbit coupling, which narrows the ground state's gap by 0.07 eV. DD-RSH-CAM's share of exact exchange falls from 100% at short range to 8% at long range, which is the inverse of the crystal's electronic permittivity, and is half way between at 0.4 Å.", "As the Fermi level rises through the gap, the defect's charge goes from +2 to +1, then 0. (+2/+1) is shallow: no deeper state of its electron was found, and a hydrogen-like model with a calculated band mass of 0.68 free-electron masses binds it by roughly 0.11 eV. (+1/0) is shallow: no deeper state of its electron was found, and a hydrogen-like model with a calculated band mass of 0.68 free-electron masses binds it by roughly 0.027 eV. No negative state was found to be stable in the gap.", "Counting from the valence-band top, the study from r²SCAN+rVV10's energies, in HSE06's gap of 1.1 eV, has (+2/+1) shallow, about 0.11 eV from the conduction-band bottom by a hydrogen-like model; (+1/0) shallow, about 0.027 eV from the conduction-band bottom by a hydrogen-like model.", "At a charge of +2, its 4 nearest Sc (at first 2.90 to 3.01 Å away) move about 0.3 Å outwards.", "In DD-RSH-CAM some of the charge is in a band at a charge of +1, so that state is left out.", "No run was made at a negative charge, since the search stops where PBEsol shows no level of the defect's own for more electrons, so such a state isn't ruled out.", "These further numbers aren't settled. A state at a charge of +1 isn't counted, since some of the charge is in a band. If it is counted, then by DD-RSH-CAM's own states, at +2 and +1, (+2/+1) lies 0.22 eV below the conduction-band bottom. The energy of so spread an electron depends on the cell. At its one k-point, the perfect crystal's lowest empty level lies 0.08 eV above the conduction-band bottom, and the electron gains up to 0.13 eV by exchange with itself."]}, "run_times": {"this_property": ["Our DFT code, r²SCAN DFPT permittivity and Born charges with their ground state (20 atoms, 64 k-points, 240-point k-mesh for the field's response in a reduced basis): 16 min on 16 vCPUs (AMD EPYC).", "Our DFT code, RPA@r²SCAN dielectric matrix at one q-point with its ground state (20 atoms, 2 k-points, 2,402 empty bands, 100 eV screening cutoff): 79 s on 16 vCPUs (AMD EPYC).", "Our DFT code, DD-RSH-CAM single point (20 atoms, 36 k-points): 2.6 min on 32 vCPUs (AMD EPYC).", "Our DFT code, DD-RSH-CAM's screened stand-in single point with band energies (20 atoms, 36 k-points, bands at 3 k-points): 6.7 min on 32 vCPUs (AMD EPYC).", "Our DFT code, r²SCAN single point, 2 runs (20 atoms): 39 s (16 k-points) and 1.7 min (64 k-points) on 4 vCPUs (Intel Xeon).", "Our DFT code, r²SCAN single point with band energies, 2 runs (20 atoms, 48 k-points): 62 s (bands at 20 k-points) and 2.0 min (bands at 67 k-points) on 16 vCPUs (AMD EPYC).", "Our DFT code, r²SCAN single point with band energies, 2 runs (20 atoms): 1.7 min (54 k-points, bands at 4 k-points) and 2.2 min (48 k-points, bands at 7 k-points) on 4 vCPUs (Intel Xeon).", "Our DFT code, HSE06 single point with band energies (20 atoms, 36 k-points, bands at 3 k-points): 5.1 min on 32 vCPUs (Intel Xeon).", "Our DFT code, r²SCAN DFPT Γ-point phonons, permittivity and Born charges with their ground state (20 atoms, 64 k-points, 240-point k-mesh for the field's response in a reduced basis): 1.9 h on 16 vCPUs (AMD EPYC).", "pydefect, finite-size charge corrections, 8 runs: 2 to 3 s each on 4 vCPUs (AMD EPYC), summing to 20 s.", "Its runs, timed or not, include those on the perfect crystal, and the semilocal search for the defect's structures."]}}